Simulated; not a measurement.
{"formula": "Pr2BC", "space_group": "C2/m", "property": "shifts of the vibrations at Γ with pressure", "method": {"name": "harmonic modes at Γ, from force constants by displacements in r²SCAN+rVV10, in cells with 2% less and more volume, with the shape and atoms relaxed", "program": "Our DFT code, with our own scripts for the modes and their slopes", "known_error": "In our only test on a metal, Sb, the slope was nearly twice the measured one, while in 14 insulators without moments, half of 62 measured slopes, all under 10 cm⁻¹ per GPa, were met within 0.4."}, "notes": ["A Grüneisen parameter is −d ln ν/d ln V, and a slope is that times the frequency over the bulk modulus, both at zero pressure and 0 K.", "In our tests, two codes' Grüneisen parameters differed by up to 0.15 for lines above 170 cm⁻¹, and mostly by up to 0.4 for those from 90 to 150, and none under 90 was compared. For a line near 90 cm⁻¹ that pressure softens fast, they were −5.9 and −4.4.", "In our tests on 20 non-magnetic metals in r²SCAN, 1.5 times the k-points along each axis changed the highest line's Grüneisen parameter by 3% or less in 18, and by 10 and 14% in the other two.", "The cell's angles change too, so the axes' changes needn't add up to the volume's.", "The k-points can move a metal's low modes far: in our tests a denser mesh raised one by half in one metal, and made a large imaginary one real in another.", "Our tests of these vibrations against measurement had no crystal with a partly filled 4f shell in the core.", "The remaining notes are on the crystal's structure and ground state.", "Pr is calculated as trivalent, with its 4f electrons held in the core, so their moment and levels are left out. Its PAW file is pslibrary's, regenerated with an added f projector that was set by agreement with VASP."], "caution": "Some of these results are doubtful; see the notes after them.", "structure": {"cell": {"a": 13.451, "b": 3.703, "c": 9.593, "beta": 131.32}, "sites": [["Pr", "4i", 0.0589, 0, 0.3586], ["Pr", "4i", 0.2913, 0, 0.8787], ["B", "4i", 0.4264, 0, 0.3926], ["C", "4i", 0.3736, 0, 0.1982]], "relaxed_in": "r²SCAN+rVV10", "starting_structure": "a calculated one from the Materials Project"}, "values": {"highest_mode_slope_cm-1_per_GPa": 8.2, "highest_mode_gruneisen_parameter": 0.32, "least_gruneisen_parameter_of_modes_from_50_cm-1": 0.27, "modes": [{"frequency_cm-1": 81, "symmetry": "Bg", "allowed_in": "Raman", "gruneisen_parameter": 0.9, "slope_cm-1_per_GPa": 1.7, "kinetic_energy_and_motion": "Pr 96%"}, {"frequency_cm-1": 88, "symmetry": "Au", "allowed_in": "infrared", "gruneisen_parameter": 1.2, "slope_cm-1_per_GPa": 2.4, "kinetic_energy_and_motion": "Pr 99%"}, {"frequency_cm-1": 97, "symmetry": "Ag", "allowed_in": "Raman", "gruneisen_parameter": 1.0, "slope_cm-1_per_GPa": 2.1, "kinetic_energy_and_motion": "Pr 99%"}, {"frequency_cm-1": 98, "symmetry": "Ag", "allowed_in": "Raman", "gruneisen_parameter": 1.0, "slope_cm-1_per_GPa": 2.3, "kinetic_energy_and_motion": "Pr 97%"}, {"frequency_cm-1": 105, "symmetry": "Bg", "allowed_in": "Raman", "gruneisen_parameter": 0.5, "slope_cm-1_per_GPa": 1.2, "kinetic_energy_and_motion": "Pr 99%"}, {"frequency_cm-1": 116, "symmetry": "Bu", "allowed_in": "infrared", "gruneisen_parameter": 1.1, "slope_cm-1_per_GPa": 2.7, "kinetic_energy_and_motion": "Pr 98%"}, {"frequency_cm-1": 125, "symmetry": "Ag", "allowed_in": "Raman", "gruneisen_parameter": 1.2, "slope_cm-1_per_GPa": 3.5, "kinetic_energy_and_motion": "Pr 100%"}, {"frequency_cm-1": 137, "symmetry": "Bu", "allowed_in": "infrared", "gruneisen_parameter": 0.5, "slope_cm-1_per_GPa": 1.6, "kinetic_energy_and_motion": "Pr 99%"}, {"frequency_cm-1": 156, "symmetry": "Ag", "allowed_in": "Raman", "gruneisen_parameter": 0.6, "slope_cm-1_per_GPa": 2.2, "kinetic_energy_and_motion": "Pr 100%"}, {"frequency_cm-1": 300, "symmetry": "Au", "allowed_in": "infrared", "gruneisen_parameter": 0.62, "slope_cm-1_per_GPa": 4.1, "kinetic_energy_and_motion": "B 63%, C 35%; bends B₂C₂ groups"}, {"frequency_cm-1": 324, "symmetry": "Bu", "allowed_in": "infrared", "gruneisen_parameter": 0.68, "slope_cm-1_per_GPa": 4.9, "kinetic_energy_and_motion": "B 50%, C 40%; shifts B₂C₂ groups"}, {"frequency_cm-1": 356, "symmetry": "Au", "allowed_in": "infrared", "gruneisen_parameter": 0.42, "slope_cm-1_per_GPa": 3.4, "kinetic_energy_and_motion": "C 60%, B 32%; shifts B₂C₂ groups"}, {"frequency_cm-1": 358, "symmetry": "Bg", "allowed_in": "Raman", "gruneisen_parameter": 0.32, "slope_cm-1_per_GPa": 2.5, "kinetic_energy_and_motion": "C 89%; turns B₂C₂ groups"}, {"frequency_cm-1": 360, "symmetry": "Ag", "allowed_in": "Raman", "gruneisen_parameter": 0.7, "slope_cm-1_per_GPa": 5.6, "kinetic_energy_and_motion": "C 76%, B 20%; turns B₂C₂ groups"}, {"frequency_cm-1": 389, "symmetry": "Bu", "allowed_in": "infrared", "gruneisen_parameter": 0.4, "slope_cm-1_per_GPa": 3.5, "kinetic_energy_and_motion": "B 53%, C 39%; shifts B₂C₂ groups"}, {"frequency_cm-1": 430, "symmetry": "Bg", "allowed_in": "Raman", "gruneisen_parameter": 0.45, "slope_cm-1_per_GPa": 4.3, "kinetic_energy_and_motion": "B 90%; turns B₂C₂ groups"}, {"frequency_cm-1": 438, "symmetry": "Bu", "allowed_in": "infrared", "gruneisen_parameter": 0.45, "slope_cm-1_per_GPa": 4.4, "kinetic_energy_and_motion": "C 62%, B 37%; bends B₂C₂ groups"}, {"frequency_cm-1": 508, "symmetry": "Ag", "allowed_in": "Raman", "gruneisen_parameter": 0.46, "slope_cm-1_per_GPa": 5.2, "kinetic_energy_and_motion": "B 64%, C 35%; bends B₂C₂ groups"}, {"frequency_cm-1": 688, "symmetry": "Ag", "allowed_in": "Raman", "gruneisen_parameter": 0.27, "slope_cm-1_per_GPa": 4.2, "kinetic_energy_and_motion": "C 57%, B 42%; stretches B–B"}, {"frequency_cm-1": 1086, "symmetry": "Bu", "allowed_in": "infrared", "gruneisen_parameter": 0.3, "slope_cm-1_per_GPa": 7.2, "kinetic_energy_and_motion": "B 51%, C 49%; stretches B–C"}, {"frequency_cm-1": 1164, "symmetry": "Ag", "allowed_in": "Raman", "gruneisen_parameter": 0.32, "slope_cm-1_per_GPa": 8.2, "kinetic_energy_and_motion": "B 72%, C 28%; stretches B–C"}], "bulk_modulus_GPa": 45, "percent_change_of_axes_for_1_percent_of_volume": {"a": 0.59, "b": 0.27, "c": 0.3}}, "ground_state": {"method": "r²SCAN+rVV10", "program": "our DFT code", "energy_above_hull_meV_per_atom": 0, "magnetic_order_without_4f_moments": "none"}, "notes_on_the_results": {"notes": ["In frozen waves, with the same functional and other k-points, the mode nearest to the one at 300 cm⁻¹ lies at 313, so that frequency is doubtful.", "If it's really a metal, free electrons largely hide the infrared lines.", "A separate calculation of its harmonic spectrum, by frozen waves, found no imaginary mode at its own wavevectors."]}, "run_times": {"this_property": ["Our DFT code, r²SCAN+rVV10 relaxation in a fixed cell, 9 runs (8 atoms, 540 k-points): from 17 s (2 steps) to 42 s (5 steps) on 16 vCPUs (Intel Xeon), summing to 4.0 min.", "Our DFT code, r²SCAN+rVV10 finite-difference Γ-point phonons with their ground state, 3 runs (8 atoms, 540 k-points): 4.4 to 7.7 min each on 16 vCPUs (Intel Xeon), summing to 16 min.", "Together these used 5.4 vCPU-hours."]}}